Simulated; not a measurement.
{"film": "amorphous In–Ga oxide (In:Ga = 1:2)", "defect": "one added H", "method": "Plane-wave PAW DFT in VASP 6.6.1, with the potentials In_d, Ga_d_GW, Zn, O and H, at 450 eV, in a periodic amorphous cell of about 72 metal atoms, made self-consistent at the one k-point (¼, ¼, ¼). Each run begins with a rough one in PBEsol, which in a charged cell gives a BRMIX warning, as it starts from neutral atoms. Every run is a single point at a structure that r²SCAN relaxed in our DFT code, in a cell that a learned potential had quenched. A defect's structure is a minimum from a search about one site. It needn't be the lowest there, nor its charge the stable one. The cell has one defect for about 100 O, and a uniform background cancels any charge. Its O are matched to the perfect film's by the least movement, which also names any vacant site, and a distance from the defect is from the nearest of that site and its H. r²SCAN and LAK are meta-GGAs, and HSE06 is a screened hybrid. A shift is a core electron's binding energy, as XPS sees it, less its element's mean in the perfect cell. An initial-state shift has no hole, and is that of the depth of r²SCAN's 1s level, for the metals too. A shift with the hole comes from the cost in total energy of taking an electron from one atom's O 1s, In 3d, Ga 2p or Zn 2p shell and out of the cell, while the valence electrons relax, without spin, and the atoms and the other core electrons are held. That cost less the 1s level's depth is set against its mean over eight O, or two atoms of that metal, drawn at random from the perfect cell, and the difference is added to the initial-state shift. A defect's cell is aligned with the perfect one on the levels of the half of the atoms that lie furthest from the defect. The atoms described are any hydroxyl's O, the nearest metal to any H on metal and, where electrons are trapped, the nearby metal or pair of metals whose spheres gain most s electrons in r²SCAN. Beside an H, those must also match the metals that hold the electrons in our DFT code. If that leaves no O or no metal, the most changed one is added, which is that within 4 Å whose 1s level the defect moves most, up or down. In, Ga and Zn count as bonded to O within 2.65, 2.35 and 2.5 Å, and to H within 2.45, 2.2 and 2.25, and H to O within 1.3.", "film's_making": "The film is modelled by 8 cubic, periodic and stoichiometric cells of 180 atoms, with no surface and no hydrogen of their own. A learned potential cooled each from a melt, at 10 K/ps from 1,900 to 700 K, at no pressure. r²SCAN relaxed the cells to zero pressure, though a cube keeps a shear stress of about 1 GPa, and aged them: it put a vacancy (neutral, and +2) or a proton at each O, or a hydride beside each metal atom, relaxed, undid that and relaxed again, and kept any form that was over 0.04 eV lower with no O–O or metal–metal bond. A wider search can still find lower ones. A sputtered or ALD film isn't made so, and its structure may differ.", "known_errors": "An initial-state shift can have the wrong sign beside a defect: in our first 450 or so defects, r²SCAN's hole added 0.4 to 1.0 eV at a hydroxyl, and took 0.3 to 1.0 eV from a metal with trapped electrons, 0.2 ± 0.1 from a hydride's metal and 0.1 ± 0.2 from an O beside a vacancy. Beside a charged defect that was alone, with no free carriers, the shifts would be roughly 0.2 eV higher for each positive charge and lower for each negative one, which can be 100% of them, and that isn't added. The few drawn atoms leave the zero of the shifts with a hole unsure by about 0.04 eV, or 8% of a shift of 0.5 eV. In five defects' cells, a cutoff of 600 eV or four k-points moved r²SCAN's shifts by at most 0.01 eV, or 2% of their mean size. Between gases, such shifts were within about 5% of those of PySCF with all electrons, though each metal had only two or three gases. No larger cell was tried, and no second code has repeated a film.", "lab_check": "Against hydroxyls' measured O 1s shifts in eight crystalline hydroxides and oxyhydroxides, r²SCAN's were 14% (0.16 eV) off on average, mostly too small, which passes our bar of 25%. LAK's and HSE06's were 12% off. In amorphous InGaZnO₄, ZnGa₂O₄ and ZnAl₂O₄, seven separations of O 1s from a metal's line, less the same in that metal's own oxide, were 92% (0.23 eV) off in r²SCAN, which misses that bar, though the sources themselves scatter by 0.1 to 0.3 eV. The shifts of metal–metal bonds in GaSe and InSe had the right sign and were 33% too small, but are too few for a test. No shift at a vacancy or a hydride was checked.", "series": "XPS shifts: added H atoms in amorphous In–Ga oxide (In:Ga = 1:2)", "cell": {"name": "cell 8, site 115", "atoms_with_no_defect": "In24 Ga48 O108", "side_Å": 13.18, "film's_density_g/cm³": 5.82}, "charge": "+1", "hydrogen_is": "a hydroxyl", "atoms_within_4_Å_of_the_defect_or_described_below,_by_their_numbers_in_this_cell,_xyz_in_Å": "H 180: 0.00 0.00 0.00; O 144: -0.01 -1.01 0.09; O 83: 0.28 1.63 -0.02; Ga 46: -1.06 -1.86 -1.17; O 115: 1.56 -0.69 2.19; In 3: 2.21 -1.70 0.44; O 126: -2.27 -0.59 -1.57; Ga 63: 2.04 1.96 -0.32; O 151: 2.96 0.36 -0.32; In 19: -0.18 -1.70 2.47; Ga 70: -0.81 2.86 -0.78; O 133: 1.50 -0.04 -3.00; O 120: -3.39 0.58 0.89; O 134: 0.97 -3.24 1.21; Ga 28: -3.39 0.87 -1.01; O 104: -0.60 2.55 -2.62; O 101: -2.62 2.61 -0.57; Ga 36: 3.12 -0.17 -2.10; O 103: -0.31 -2.63 -2.67; O 150: -1.73 -0.26 3.34; Ga 37: 0.87 1.70 -3.28; O 123: 2.98 -1.95 -1.54; O 155: 0.98 1.95 3.21; Ga 59: 2.29 0.68 3.09; In 15: -3.22 -1.20 1.86; O 146: 2.23 2.38 -2.17; O 85: -1.91 -2.79 2.11", "atoms": [{"line": "O 1s of atom 144", "is": "a hydroxyl's O", "neighbours_(and_how_many_O_each_metal_has)": "Ga at 1.85 Å (4 O), In at 2.35 Å (6 O), In at 2.49 Å (6 O); H at 1.013 Å", "from_the_defect_Å": 1.01, "in_the_perfect_film": "Ga at 1.78 Å (4 O), In at 2.12 Å (6 O), In at 2.22 Å (6 O)", "moved_from_there_Å": 0.41, "initial-state_shift_in_r²SCAN_eV": 0.85, "of_which_the_change_from_the_perfect_film_eV": 1.36, "shift_with_the_hole_eV": {"r²SCAN": 1.23, "LAK": 1.32, "HSE06": 1.23}}, {"line": "Ga 2p of atom 46", "is": "the most changed metal within 4 Å", "neighbours": "O at 1.81, 1.84, 1.85 and 1.85 Å; nearest metal In at 3.07 Å", "from_the_defect_Å": 2.44, "in_the_perfect_film": "O at 1.78, 1.82, 1.86 and 1.87 Å; nearest metal In at 3.04 Å", "moved_from_there_Å": 0.07, "initial-state_shift_in_r²SCAN_eV": 0.07, "of_which_the_change_from_the_perfect_film_eV": 0.53, "shift_with_the_hole_eV": {"r²SCAN": 0.12, "LAK": 0.12, "HSE06": 0.13}}], "other_atoms_within_4_Å": {"columns": "the atom (and its neighbours), its distance from the defect in Å, its initial-state shift in r²SCAN, and the change in that from the perfect film, in eV", "rows": ["O 83 (Ga2) 1.65 -0.41 0.56", "O 115 (In2Ga) 2.78 -0.33 0.28", "In 3 (6 O) 2.82 -0.05 0.13", "O 126 (InGa2) 2.82 -0.06 0.10", "Ga 63 (4 O) 2.84 -0.02 0.17", "O 151 (InGa3) 3.00 0.26 0.00", "In 19 (6 O) 3.01 0.21 0.25", "Ga 70 (4 O) 3.07 -0.41 0.19", "O 133 (InGa2) 3.35 0.21 0.02", "O 120 (InGa2) 3.55 -0.06 0.00", "O 134 (In2Ga, was In2Ga2) 3.59 0.03 -0.12", "Ga 28 (5 O) 3.65 -0.43 0.02", "O 104 (InGa2) 3.71 -0.14 -0.03", "O 101 (Ga3) 3.74 -0.15 0.02", "Ga 36 (4 O) 3.76 0.42 0.01", "O 103 (In2Ga) 3.76 0.18 0.22", "O 150 (In4) 3.77 0.37 0.01", "Ga 37 (4 O) 3.80 -0.17 -0.02", "O 123 (InGa2) 3.88 0.21 0.08", "O 155 (In2Ga) 3.88 -0.12 0.08", "Ga 59 (4 O) 3.90 -0.24 0.12", "In 15 (5 O) 3.91 -0.15 -0.01", "O 146 (InGa2) 3.92 0.11 0.00", "O 85 (In3) 3.99 0.25 0.07"]}, "initial-state_shifts_in_r²SCAN_of_the_cell's_107_O_other_than_a_hydroxyl's": {"mean_change_from_the_perfect_film_of_the_15_within_4_Å_eV": 0.09, "greatest_eV": {"here": 0.94, "at_the_same_sites_in_the_perfect_film": 0.97}, "number_over_+0.8_eV": {"here": 2, "at_the_same_sites_in_the_perfect_film": 3}}, "rough_addition_to_the_shifts_beside_the_defect_if_it_were_alone,_with_no_background_or_free_carriers,_as_a_point_charge_in_the_film's_calculated_static_permittivity_eV": 0.2, "mean_seconds_for_one_hole_on_16_vCPUs,_with_the_last_two_starting_from_r²SCAN's_orbitals": {"the start in PBEsol": 282, "r²SCAN": 462, "LAK": 632, "HSE06": 2880}, "run_times": ["r²SCAN ground state, with core levels and field gradients, in VASP, 2 runs (180 to 181 atoms): 852 to 1,226 s each on 16 vCPUs (AMD EPYC).", "single points with a core hole in r²SCAN, then LAK, then HSE06, in VASP, 2 runs (181 atoms): 3,984 to 4,536 s each on 16 vCPUs (AMD EPYC, Intel Xeon).", "LAK ground state, with core levels and field gradients, in VASP (181 atoms): 1,072 s on 16 vCPUs (AMD EPYC).", "HSE06 ground state, with core levels and field gradients, in VASP (181 atoms): 3,117 s on 16 vCPUs (Intel Xeon)."]}